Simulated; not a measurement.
{"formula": "Mn(PO4)F", "space_group": "P-1", "property": "surface energy and band edges", "of": {"face": "(1 0 0)", "termination": "half a plane of Mn, with F at 0.68 Å beneath it as cut"}, "method": {"name": "r²SCAN+U (U = 1.7 eV on Mn) on a slab, with HSE06 for the band edges that are marked so", "program": "dft", "known_error": "Magnets with a gap are untested, and on ten faces of other crystals ionisation energies were on average 0.8 eV too low in r²SCAN and 0.4 eV off in HSE06, and up to 1.7 and 1.1 too low. No slab in those tests had a U."}, "notes": ["The slab was started in the crystal's magnetic order, and no other was tried at the face.", "The moments are sizes, for each element's outermost atoms, however deep those lie. Each is within a sphere whose radius is about 0.4 of its atom's shortest bond, so a change in that bond at the face changes the value by that alone.", "The cut leaves half of one plane on each side, and a face that ends in a whole plane can have very different values.", "The cut breaks 6.0 Mn–O (1.85 to 1.86 Å) and 3.0 Mn–F (1.88 Å) bonds per nm², for the two new faces together.", "With a U, the d or f electrons at a face may have several states, and no other was sought.", "The slab is bare and stoichiometric. A learned potential (PET-OMat) chose its cut and starting positions, from which r²SCAN+U relaxed it, with its middle held. A reconstruction may have been missed.", "The remaining notes are on the crystal's structure and ground state.", "In our tests on oxides, the gap in r²SCAN with a U missed measured ones by 0.5 eV on average, and was about as often too wide as too narrow.", "r²SCAN+U can choose the wrong magnetic order, or give one to a crystal that really has none."], "caution": "Some of these results are doubtful; see the notes after them.", "structure": {"cell": {"a": 5.014, "b": 5.062, "c": 7.04, "alpha": 109.58, "beta": 106.96, "gamma": 97.06}, "sites": [["Mn", "1a", 0, 0, 0], ["Mn", "1h", 0.5, 0.5, 0.5], ["P", "2i", 0.0599, 0.3805, 0.7364], ["O", "2i", 0.1458, 0.1658, 0.8395], ["O", "2i", 0.1617, 0.6906, 0.9088], ["O", "2i", 0.2051, 0.3467, 0.569], ["O", "2i", 0.2687, 0.7052, 0.3782], ["F", "2i", 0.3537, 0.183, 0.2323]], "relaxed_in": "r²SCAN+U (U = 1.7 eV on Mn)", "starting_structure": "a calculated one from the Materials Project", "slab": {"atoms": 140, "thickness_A": 23.3, "surface_cell": {"a": 5.06, "b": 13.27, "gamma": 88.5}}}, "values": {"surface_energy_J_per_m2": 0.82, "ionisation_energy_eV": 8.02, "electron_affinity_eV": 7.26, "ionisation_energy_hse06_eV": 8.94, "electron_affinity_hse06_eV": 7.02, "gap_at_face_eV": 0.76, "tensile_surface_stress_averaged_over_directions_N_per_m": -1.3, "outer_atoms_move_out_from_slab_middle_A": {"Mn": -0.66}, "moment_within_spheres_of_topmost_atoms_μB": {"Mn": 3.16}, "their_moment_within_spheres_in_the_crystal_μB": {"Mn": 2.54}}, "ground_state": {"method": "r²SCAN+U", "program": "dft", "energy_above_hull_meV_per_atom": 31, "magnetic_order": "ferromagnetic"}, "notes_on_the_results": {"notes": ["Relaxing forms new O–O bonds of 1.47 Å.", "It moves Mn atoms by up to 1.1 Å, so the values are of a face that has rearranged, and may no longer end as it was cut.", "The surface stress isn't converged with thickness: a thinner slab gives -1.5 N/m."]}, "run_times": {"this_property": ["The learned potential PET-OMat, first guess at the structure, which DFT may not use (14 atoms): 10 s on 4 vCPUs (AMD EPYC).", "The learned potential PET-OMat, screening and relaxations of candidate slabs, 4 runs (at most 96 atoms): from 82 s (1 face) to 7.6 min (17 faces) on 16 vCPUs (Intel Xeon), summing to 14 min.", "r²SCAN+U relaxation in a fixed cell, 6 runs (spin-polarised, cell with vacuum): from 90 s (42 atoms, 20 k-points, 8 steps) to 5.7 min (140 atoms, 10 k-points, 9 steps) on 16 vCPUs (AMD EPYC), summing to 16 min.", "r²SCAN+U single point, 12 runs (spin-polarised): from 10 s (14 atoms, 192 k-points) to 3.7 min (140 atoms, 18 k-points, cell with vacuum) on 16 vCPUs (AMD EPYC), summing to 13 min.", "r²SCAN+U single point with band energies, 4 runs (spin-polarised): from 13 s (14 atoms, 140 k-points, bands at 1 k-point) to 6.5 min (140 atoms, 18 k-points, bands at 22 k-points, cell with vacuum) on 16 vCPUs (AMD EPYC), summing to 11 min.", "r²SCAN+U single point with band energies (14 atoms, 48 k-points, bands at 1 k-point, spin-polarised): 9 s on 4 vCPUs (AMD EPYC).", "HSE06 single point with band energies (14 atoms, 48 k-points, bands at 4 k-points, spin-polarised): 26 s on 16 vCPUs (AMD EPYC).", "HSE06 single point, 3 runs (spin-polarised, cell with vacuum): from 3.6 min (42 atoms, 12 k-points) to 9.8 min (84 atoms, 8 k-points) on 16 vCPUs, summing to 18 min.", "Together these used 20 vCPU-hours.", "These runs were for 3 cuts of its faces together."]}}